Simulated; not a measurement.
{"material": "amorphous SiO₂/largely crystalline HfO₂ with an oxide layer of 50% Ra and 50% Yb", "family": "dipole layers between amorphous silica and largely crystalline hafnia", "design": {"dopant": "Yb", "codopant": "Ra", "share": 50}, "added_cations_1e14_per_cm2": {"Ra": 3.63, "Yb": 3.63}, "method": "Learned potentials made this structure. NEP89 quenched the two films, and PET-MAD relaxed them, and then, with every mass set to 25 u, melted the middle of the stack at 5000 K, held it at 3200 K for 4.5 ps, cooled it to 1400 K in 9 ps and then to 100 K, and relaxed it. r²SCAN in VASP at 420 eV (PAW, Γ point, dipole correction) then relaxed it for up to 12 steps, towards 0.12 eV/Å. Atoms tagged 0 stayed where the potentials put them, and those tagged 2 moved as one body. A threshold shift is the vacuum step of a blank, which is the same stack with a layer of HfO₂, less this stack's. The learned potential is poor for open 4f shells, so it melted Lu in place of Yb, and only the DFT relaxation tells the two apart. There Yb is trivalent, with its 4f electrons held in the core, so their levels are left out of the gap. Our DFT code has no PAW file of Eu, Gd or Yb with 4f in the core, so VASP calculated these cells. The undoped ones are our DFT code's.", "check_against_measurements": "This method missed its check: for six elements, differences between mean shifts were 0.32 V off, where 0.25 was allowed and predicting no change gives 0.44. That supports a large change's direction, and not its size. The other quantities are unchecked. No measured shift was compared for Ra. No measured shift was compared for Yb.", "limits": "There is no silicon channel, gate metal or fixed charge, and the layer was put at the interface by hand. The potentials have no explicit long-range electrostatics. PET-MAD's energies favour large dipoles more than r²SCAN's do, so it probably exaggerates differences between layers. The slab's free faces can set its gap. The melt's height is fixed by an assumed volume for each oxide, which the added thickness mostly repeats.", "note": "This is one small glass. Its step scatters from glass to glass by 0.6 to 1.2 V, depending on the layer, so only the mean of many is a prediction. A state's shares are of its weight inside VASP's PAW spheres, and another division would give other shares.", "zero_of_the_shifts": "The blank only adds HfO₂ to HfO₂, which should shift nothing, yet its vacuum step lies 0.26 ± 0.05 V from that of the stack with no layer, for an unknown cause. So the zero of these shifts is unsure by about that much, and those from the blank were mostly more negative than the measured ones.", "threshold_shift_of_all_cells_V": {"mean": -0.791, "standard_error": 0.085, "cells": 128, "mean_from_the_stack_with_no_layer": -0.526}, "r2SCAN": {"vacuum_step_hafnia_less_silica_eV": -0.742, "slab_gap_eV": 3.914, "highest_filled_state_shares": {"O": 0.89, "Si": 0.0, "Hf": 0.05, "Yb": 0.05, "Ra": 0.01}, "lowest_empty_state_shares": {"O": 0.23, "Si": 0.03, "Hf": 0.57, "Yb": 0.12, "Ra": 0.06}, "threshold_shift_V": -0.918, "largest_force_left_eV_per_angstrom": 0.076, "dopants": {"Ra": {"effective_coordination_number": 7.16, "oxygen_bond_angstrom": 2.821, "share_of_its_oxygens_on_Si": 0.34, "share_of_its_oxygens_on_Hf": 0.72}, "Yb": {"effective_coordination_number": 4.83, "oxygen_bond_angstrom": 2.188, "share_of_its_oxygens_on_Si": 0.42, "share_of_its_oxygens_on_Hf": 0.63}}, "Si_O_Si_bridges": 43, "oxygens_on_one_Si": 10, "O_O_bonds": 0}, "structure_from_the_learned_potentials": {"cell_angstrom": [10.5, 10.5, 30.0], "elements": "O O O O O O Si O O O O Si O Si O O O O O O Si Si O O O Si O O Si Si O O Si O O O Si Si O O O Si O Si O Si O O O O O Si Si Si O O Si Si O Si O Si O Si O O O Si O O O Si O Hf Hf O O Hf O Hf Hf O O Hf O O Hf O O O O O Hf Hf Hf O O O O O O Hf O Hf O O O Hf O Hf O Hf Hf Hf O O Hf O O O O O O Hf O O O O O O O O Hf O O O Hf Hf O O Hf Hf O O Yb Yb Ra O Ra Yb Yb O O O O Ra O O O Ra O O", "tags": "011100101001001010101011100101000010110010110100011001110010010011011101122211221122222221111111222122221222111221111121211112221121122121222111111111111111111111", "positions_angstrom": [[5.513, 0.102, 5.785], [9.92, 0.656, 10.165], [10.204, 6.912, 12.795], [5.901, 6.986, 10.76], [1.048, 9.253, 6.549], [4.401, 6.578, 8.673], [4.328, 3.593, 9.919], [0.268, 1.223, 5.744], [7.717, 10.083, 13.842], [9.171, 1.807, 7.73], [7.974, 6.078, 5.616], [6.086, 9.828, 13.717], [6.774, 4.021, 6.594], [9.333, 6.546, 8.358], [10.109, 1.808, 15.621], [2.059, 8.61, 8.862], [9.819, 8.906, 11.29], [5.366, 3.629, 8.676], [9.418, 6.618, 10.005], [2.837, 3.448, 9.236], [5.058, 7.736, 9.612], [8.251, 4.642, 6.394], [4.053, 4.881, 10.92], [7.955, 7.561, 12.11], [2.01, 1.878, 14.029], [6.03, 10.327, 8.799], [4.247, 4.987, 6.631], [6.432, 0.335, 10.275], [10.263, 1.562, 8.882], [2.51, 8.57, 10.404], [8.074, 7.434, 7.803], [4.642, 2.486, 6.377], [9.298, 1.867, 6.11], [9.106, 3.44, 5.672], [1.734, 9.806, 11.1], [2.879, 0.58, 6.284], [4.432, 0.082, 16.334], [2.684, 5.602, 11.576], [4.71, 0.629, 8.258], [7.489, 8.835, 5.689], [5.372, 9.955, 15.159], [4.408, 0.924, 6.668], [2.338, 7.141, 11.146], [6.05, 1.357, 11.486], [7.22, 0.104, 7.746], [0.91, 1.98, 12.871], [5.75, 8.758, 8.562], [9.016, 5.047, 7.784], [2.831, 7.26, 6.728], [1.696, 2.27, 11.443], [4.881, 2.414, 10.945], [1.318, 0.357, 6.664], [1.547, 7.996, 7.455], [1.521, 3.375, 10.232], [2.794, 5.342, 13.14], [1.392, 4.821, 10.93], [7.268, 7.373, 6.369], [4.265, 6.544, 7.051], [5.754, 8.34, 13.125], [5.257, 3.793, 7.063], [1.049, 0.831, 8.201], [6.419, 7.122, 12.285], [5.643, 7.14, 6.409], [7.098, 10.354, 6.134], [7.232, 2.142, 12.217], [4.102, 8.782, 10.423], [0.276, 7.023, 7.737], [0.18, 10.238, 11.251], [6.378, 5.733, 13.131], [0.201, 3.031, 9.405], [8.124, 0.929, 5.472], [9.428, 7.343, 11.454], [2.211, 9.925, 20.801], [0.434, 1.888, 24.097], [0.435, 7.143, 24.096], [5.687, 3.041, 24.519], [0.323, 5.793, 19.422], [3.382, 5.358, 16.784], [9.188, 8.292, 24.52], [9.186, 9.728, 22.992], [0.601, 0.097, 19.81], [9.066, 3.888, 20.799], [2.18, 8.29, 24.522], [7.434, 7.144, 24.101], [7.434, 0.639, 22.511], [3.934, 0.638, 22.509], [2.185, 4.477, 22.999], [5.685, 8.292, 24.528], [9.185, 5.85, 24.469], [2.239, 4.369, 20.882], [9.236, 10.428, 20.624], [10.32, 3.519, 18.042], [3.86, 5.671, 20.402], [8.935, 2.79, 16.865], [7.439, 0.126, 19.835], [3.813, 4.836, 18.596], [7.438, 3.365, 22.704], [3.935, 5.89, 22.514], [0.438, 5.881, 22.516], [2.596, 7.207, 20.621], [0.436, 3.356, 22.707], [3.934, 7.141, 24.1], [5.682, 0.601, 24.466], [2.184, 9.726, 22.99], [5.184, 5.293, 15.822], [0.435, 8.605, 22.697], [2.187, 5.848, 24.47], [5.686, 4.481, 22.995], [0.063, 0.496, 12.711], [6.266, 1.84, 17.412], [7.532, 8.741, 19.129], [5.684, 9.729, 22.996], [9.188, 4.479, 22.998], [7.228, 3.935, 19.912], [0.04, 8.575, 15.794], [5.82, 9.775, 20.849], [6.984, 5.572, 15.038], [5.239, 7.122, 20.391], [2.183, 3.038, 24.527], [2.452, 3.791, 16.102], [3.935, 3.364, 22.71], [8.103, 1.069, 17.993], [1.101, 1.998, 19.975], [0.573, 7.262, 20.63], [7.191, 3.651, 17.903], [9.184, 0.598, 24.464], [3.936, 8.612, 22.711], [0.434, 0.631, 22.512], [7.242, 2.053, 15.649], [9.186, 7.602, 21.044], [7.434, 5.891, 22.516], [7.505, 5.861, 19.514], [7.244, 7.458, 20.648], [9.185, 3.04, 24.524], [5.683, 5.85, 24.468], [3.385, 8.425, 18.109], [7.435, 1.895, 24.093], [0.378, 3.85, 19.951], [7.434, 8.612, 22.709], [2.183, 0.596, 24.463], [3.934, 1.891, 24.095], [1.715, 8.763, 17.163], [6.351, 1.947, 19.635], [0.538, 8.535, 18.98], [1.704, 1.667, 16.206], [8.525, 1.71, 13.861], [3.727, 2.019, 20.269], [2.889, 10.169, 16.062], [9.084, 7.071, 17.7], [3.972, 8.798, 20.023], [9.26, 8.502, 14.187], [1.998, 6.728, 16.521], [5.399, 0.438, 12.707], [5.504, 4.36, 20.874], [1.191, 0.276, 17.878], [0.583, 5.161, 14.514], [4.426, 1.754, 16.264], [5.247, 0.029, 17.77], [10.179, 2.975, 13.118], [4.343, 3.227, 13.828], [8.525, 4.419, 15.551], [7.901, 7.26, 15.218]]}, "structure_after_r2SCAN": {"cell_angstrom": [10.5, 10.5, 30.0], "elements": "O O O O O O Si O O O O Si O Si O O O O O O Si Si O O O Si O O Si Si O O Si O O O Si Si O O O Si O Si O Si O O O O O Si Si Si O O Si Si O Si O Si O Si O O O Si O O O Si O Hf Hf O O Hf O Hf Hf O O Hf O O Hf O O O O O Hf Hf Hf O O O O O O Hf O Hf O O O Hf O Hf O Hf Hf Hf O O Hf O O O O O O Hf O O O O O O O O Hf O O O Hf Hf O O Hf Hf O O Yb Yb Ra O Ra Yb Yb O O O O Ra O O O Ra O O", "tags": "011100101001001010101011100101000010110010110100011001110010010011011101122211221122222221111111222122221222111221111121211112221121122121222111111111111111111111", "positions_angstrom": [[5.513, 0.102, 5.785], [9.887, 0.695, 10.159], [10.263, 7.095, 12.708], [5.887, 6.975, 10.724], [1.048, 9.253, 6.549], [4.401, 6.578, 8.673], [4.32, 3.583, 9.914], [0.268, 1.223, 5.744], [7.601, 10.104, 13.769], [9.171, 1.807, 7.73], [7.974, 6.078, 5.616], [5.982, 9.803, 13.663], [6.774, 4.021, 6.594], [9.333, 6.546, 8.358], [9.964, 1.908, 15.46], [2.059, 8.61, 8.862], [9.647, 8.909, 10.996], [5.366, 3.629, 8.676], [9.401, 6.534, 9.989], [2.837, 3.448, 9.236], [5.039, 7.746, 9.609], [8.251, 4.642, 6.394], [4.065, 4.847, 10.934], [7.938, 7.491, 12.088], [1.871, 1.897, 13.926], [6.03, 10.327, 8.799], [4.247, 4.987, 6.631], [6.425, 0.312, 10.274], [10.263, 1.562, 8.882], [2.494, 8.541, 10.407], [8.074, 7.434, 7.803], [4.642, 2.486, 6.377], [9.298, 1.867, 6.11], [9.106, 3.44, 5.672], [1.635, 9.703, 11.125], [2.879, 0.58, 6.284], [4.281, 0.08, 16.228], [2.704, 5.578, 11.593], [4.71, 0.629, 8.258], [7.489, 8.835, 5.689], [5.258, 9.905, 15.102], [4.408, 0.924, 6.668], [2.369, 7.075, 11.052], [5.963, 1.33, 11.458], [7.22, 0.104, 7.746], [0.793, 1.915, 12.753], [5.75, 8.758, 8.562], [9.016, 5.047, 7.784], [2.831, 7.26, 6.728], [1.638, 2.155, 11.348], [4.795, 2.352, 10.894], [1.318, 0.357, 6.664], [1.547, 7.996, 7.455], [1.513, 3.346, 10.218], [2.823, 5.409, 13.159], [1.408, 4.748, 11.006], [7.268, 7.373, 6.369], [4.265, 6.544, 7.051], [5.704, 8.31, 13.057], [5.257, 3.793, 7.063], [1.049, 0.831, 8.201], [6.39, 7.082, 12.251], [5.643, 7.14, 6.409], [7.098, 10.354, 6.134], [7.11, 2.167, 12.17], [4.083, 8.799, 10.416], [0.276, 7.023, 7.737], [0.087, 10.174, 11.194], [6.326, 5.681, 13.065], [0.205, 3.051, 9.349], [8.124, 0.929, 5.472], [9.399, 7.359, 11.384], [2.02, 9.981, 20.584], [0.249, 1.944, 23.845], [0.25, 7.199, 23.844], [5.502, 3.097, 24.267], [0.193, 5.827, 19.251], [3.216, 5.43, 16.582], [9.003, 8.349, 24.268], [9.0, 9.784, 22.74], [0.424, 0.171, 19.598], [8.891, 3.962, 20.594], [1.994, 8.347, 24.27], [7.249, 7.2, 23.849], [7.249, 0.695, 22.259], [3.749, 0.695, 22.257], [2.0, 4.533, 22.747], [5.5, 8.348, 24.276], [9.0, 5.906, 24.217], [2.082, 4.431, 20.662], [9.032, 10.496, 20.352], [10.126, 3.553, 17.912], [3.69, 5.748, 20.168], [8.783, 2.859, 16.71], [7.235, 0.151, 19.544], [3.646, 4.913, 18.38], [7.253, 3.421, 22.452], [3.75, 5.946, 22.262], [0.253, 5.938, 22.264], [2.428, 7.273, 20.401], [0.251, 3.412, 22.455], [3.749, 7.197, 23.848], [5.497, 0.657, 24.214], [1.998, 9.782, 22.738], [5.046, 5.349, 15.697], [0.249, 8.662, 22.445], [2.002, 5.904, 24.218], [5.501, 4.537, 22.743], [-0.037, 0.403, 12.665], [6.101, 1.938, 17.202], [7.346, 8.772, 18.894], [5.499, 9.785, 22.744], [9.003, 4.535, 22.746], [7.057, 3.992, 19.711], [-0.097, 8.669, 15.681], [5.641, 9.863, 20.621], [6.862, 5.583, 14.973], [5.072, 7.192, 20.178], [1.998, 3.094, 24.275], [2.306, 3.825, 15.985], [3.75, 3.42, 22.458], [7.907, 1.112, 17.722], [0.949, 2.056, 19.758], [0.412, 7.335, 20.404], [7.029, 3.716, 17.688], [8.998, 0.654, 24.212], [3.75, 8.668, 22.459], [0.249, 0.688, 22.26], [7.071, 2.187, 15.431], [9.015, 7.653, 20.814], [7.248, 5.947, 22.264], [7.322, 5.895, 19.278], [7.085, 7.491, 20.391], [9.0, 3.096, 24.272], [5.498, 5.906, 24.216], [3.264, 8.488, 17.893], [7.25, 1.951, 23.841], [0.223, 3.897, 19.795], [7.249, 8.669, 22.458], [1.998, 0.652, 24.211], [3.748, 1.947, 23.843], [1.562, 8.813, 16.987], [6.216, 2.031, 19.392], [0.403, 8.599, 18.784], [1.56, 1.731, 16.048], [8.421, 1.708, 13.758], [3.598, 2.083, 20.035], [2.736, 10.215, 15.895], [9.006, 7.035, 17.51], [3.811, 8.885, 19.821], [9.148, 8.53, 14.097], [1.808, 6.783, 16.376], [5.287, 0.41, 12.655], [5.333, 4.427, 20.638], [1.018, 0.34, 17.684], [0.442, 5.115, 14.338], [4.29, 1.752, 16.078], [5.084, 0.112, 17.681], [10.047, 2.909, 12.892], [4.288, 3.21, 13.731], [8.449, 4.493, 15.436], [7.768, 7.269, 15.075]]}, "run_times": ["melt and quench of 2 cells with the learned potential PET-MAD, 64 runs (162 atoms): 2,057 to 6,083 s each on 4 vCPUs (AMD EPYC, Intel Xeon).", "r²SCAN relaxation in VASP, 128 runs (162 atoms): 1,213 to 7,098 s each on 16 vCPUs (AMD EPYC, Intel Xeon).", "HSE06 single point in VASP, 4 runs (162 atoms): 1,849 to 2,240 s each on 16 vCPUs (AMD EPYC, Intel Xeon)."]}